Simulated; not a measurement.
{"formula": "Ba7SrTi8O24", "space_group": "I4mm", "property": "barrier to an ion's migration", "of": {"ion": "O", "charge": -2, "mechanism": "vacancy", "path": "the easiest that leads in all three directions"}, "method": {"name": "r²SCAN in a supercell, on paths from nudged elastic bands in the learned potential PET-MAD", "program": "The DFT code, with UPET 0.3.1 and ASE 3.30 for the paths", "known_error": "For doubly charged ions in crystals without moments we have compared only four barriers with measurements, which plain r²SCAN missed by 0.1 to 0.3 eV, three of them too low."}, "notes": ["The barrier is the least energy, above the lowest form of one isolated vacancy, at which the hops that were found join into one network in three directions. The energy to make the vacancy, its binding to other defects, and zero-point motion are left out.", "The supercell has 80 atoms and repeats every 9.9 Å, with the crystal's lattice held. The vacancy is made by removing O²⁻, against a uniform background charge, so no polaron goes with it.", "The potential's own values and the size corrections come from structures that the learned potential PET-MAD relaxed and DFT didn't. The potential was trained on r²SCAN, and has no notion of charge.", "Each energy has its own size correction, for the strain between the defect and its periodic copies, which the potential finds in a cell of 320 atoms. By a sum over point charges, the charge's interaction with its copies makes the barrier too high by about 0.5 eV divided by the static permittivity, which wasn't calculated.", "An element's sites are numbered in the order in which the structure lists them.", "Fixed settings of the search for hops, unless a run says otherwise: BFGS relaxes the defect's forms to 0.015 eV/Å or for 150 steps, whichever comes first. A band starts with 5 to 9 images between its ends, and has springs of 1 eV/Å² and the improved tangent. FIRE moves it to 0.3 eV/Å or for 25 steps, and then, with its top image climbing and looser limits for the others, to 0.04 eV/Å or for 80 steps. A band that passes a resting place is split there. A top image that hasn't settled is then moved on its own, by BFGS. A hop is given up if its ends relax to other places, if over 0.12 eV/Å is left on its top image, or if an atom jumps over 2.2 Å between images. In a larger cell BFGS relaxes each form and saddle to 0.01 eV/Å or for 110 steps, with a saddle kept from moving along its band. Any band still running 120 minutes into the search is stopped, and so is any relaxation at 180 minutes.", "Fixed settings of DFT's correction of a hop: it takes up to 10 quasi-Newton steps, which start from the potential's force constants and move no atom over 0.2 Å. They end once the next is predicted to change the energy by under 0.02 eV, or 0.06 after the last that is allowed, and that change is added. A saddle whose first forces reach 0.15 eV/Å (rms) is also tested by a step off it, if any step is left.", "The remaining notes are on the crystal's structure and ground state.", "The gap in r²SCAN is typically 20 to 30% too narrow, by our tests."], "caution": "Some of these results are doubtful; see the notes after them.", "structure": {"cell": {"a": 7.928, "c": 16.353}, "sites": [["Ba", "2a", 0, 0, 0], ["Ba", "2a", 0, 0, 0.2486], ["Ba", "2a", 0, 0, 0.4981], ["Ba", "4b", 0, 0.5, 0.2488], ["Ba", "4b", 0, 0.5, 0.499], ["Sr", "2a", 0, 0, 0.7528], ["Ti", "8c", 0.2482, 0.2482, 0.6292], ["Ti", "8c", 0.2489, 0.2489, 0.8774], ["O", "8c", 0.2455, 0.2455, 0.7406], ["O", "8c", 0.2494, 0.2494, 0.9894], ["O", "8d", 0.2466, 0, 0.8671], ["O", "8d", 0.2481, 0, 0.6189], ["O", "8d", 0.251, 0, 0.1201], ["O", "8d", 0.2511, 0, 0.3679]], "relaxed_in": "r²SCAN", "starting_structure": "an ordered model of a disordered alloy, made by putting other elements into a structure from the Materials Project or the Crystallography Open Database and relaxing it with the learned potential PET-OMat"}, "values": {"barrier_in_all_three_directions_eV": 0.72, "hops_calculated_in_DFT": [{"between": "O1 and O4", "length_Å": 2.78, "direction": "along ⟨201⟩", "saddle_above_the_lowest_form_eV": 0.51}, {"between": "O1 and O3", "length_Å": 2.84, "direction": "along ⟨201⟩", "saddle_above_the_lowest_form_eV": 0.6}, {"between": "O2 and O6", "length_Å": 2.81, "direction": "along ⟨201⟩", "saddle_above_the_lowest_form_eV": 0.67}, {"between": "O4 and O5", "length_Å": 2.81, "direction": "along ⟨110⟩", "saddle_above_the_lowest_form_eV": 0.67}, {"between": "O3 and O2", "length_Å": 2.81, "direction": "along ⟨201⟩", "saddle_above_the_lowest_form_eV": 0.7}, {"between": "O3 and O6", "length_Å": 2.82, "direction": "along ⟨110⟩", "saddle_above_the_lowest_form_eV": 0.71}, {"between": "O2 and O4", "length_Å": 2.9, "direction": "along ⟨201⟩", "saddle_above_the_lowest_form_eV": 0.72}, {"between": "O2 and O5", "length_Å": 2.91, "direction": "along ⟨201⟩", "saddle_above_the_lowest_form_eV": 0.83}], "energy_above_the_lowest_form_eV": {"O1": 0.0, "O3": 0.05, "O4": 0.09, "O2": 0.09, "O6": 0.17, "O5": 0.17}, "neighbours_of_the_moving_ion": {"at_the_limiting_saddle": "1 Ti at 1.75 Å and 2 Ba at 2.48 Å", "nearest_other_atom_there": "O at 2.61 Å", "nearest_Ti_there_had_they_not_moved": "1.58 Å", "nearest_Ti_when_it_is_on_its_lattice_site": "2 at 1.97 Å"}, "size_correction_in_the_barrier_eV": -0.03, "by_the_learned_potential_alone": {"barrier_in_all_three_directions_eV": 0.89, "energies_along_the_limiting_hop_without_size_correction_eV": [0.03, 0.31, 0.75, 0.92, 0.64, 0.22, 0.09], "limiting_hop_bows_by_Å": 0.0}}, "ground_state": {"method": "r²SCAN", "program": "dft", "energy_above_hull_meV_per_atom": 4, "magnetic_order": "none"}, "notes_on_the_results": {"notes": ["In PET-MAD the perfect supercell is slightly unstable: relaxed from small random shifts, its atoms end up to 0.08 Å from their sites, and its energy falls by 1.0 meV per atom, or 0.08 eV in all. The hops are those of the distorted supercell, with one of each kind standing for the rest.", "As the potential relaxes it, without DFT, the vacancy is lowest at O1. It is 0.05 eV higher at O2, 0.08 eV higher at O3, 0.10 eV higher at O4 and 0.17 eV higher at O5.", "On the potential's vacancy and saddle, r²SCAN found forces of 0.14 eV/Å (rms). Relaxing them in r²SCAN moved atoms by up to 0.04 Å. That took 3 steps for the vacancy and 3 steps for the saddle.", "The easiest path, which crosses the crystal in the ab plane, takes 0.67 eV, by a calculation that rests partly on structures which only the potential relaxed.", "In the supercell the potential has 0.90 eV for the saddle that limits its own easiest path, and on the same structures, with no atom moved, a second potential, PET-OMat, has 0.85 eV.", "The search follows a limited number of forms and hops, and can miss a lower path. Of 34 candidate hops, 14 were followed to a saddle."]}, "run_times": {"this_property": ["The learned potential PET-MAD, relaxations and nudged elastic bands for a vacancy's hops (79 atoms, at least 14 paths, minima and saddles relaxed again with 319 atoms): 16 min on 16 vCPUs (AMD EPYC).", "The learned potential PET-MAD, finite-difference Hessian to precondition DFT's steps, 14 runs (79 atoms): 82 s to 2.0 min each on 4 vCPUs (AMD EPYC), summing to 24 min.", "r²SCAN single point, 53 runs (79 atoms, 1 k-point, charged cell): 16 to 25 s each on 4 vCPUs (AMD EPYC), summing to 18 min.", "Together these used 7.2 vCPU-hours."]}}